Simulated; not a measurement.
{"formula": "V2WSe2S4", "space_group": "P3m1", "property": "band gap", "method": {"name": "HSE06, without phonons or spin–orbit coupling", "program": "dft", "known_error": "In our tests HSE06 left no gap in two magnets that are measured to have one of about 1 eV or more."}, "notes": ["The calculation keeps the crystal's symmetry, so it could miss a gap that needs orbitals or charges to order, or atoms to pair.", "The remaining notes are on the crystal's structure and ground state.", "r²SCAN+rVV10 can give a metal moments that are too large, or that the real one lacks, and can choose the wrong order."], "caution": "The crystal's structure or ground state is in some doubt; see the notes after the results.", "structure": {"cell": {"a": 3.221, "c": 19.289}, "sites": [["V", "1a", 0, 0, 0], ["V", "1b", "1/3", "2/3", 0.314], ["W", "1a", 0, 0, 0.6424], ["Se", "1b", "1/3", "2/3", 0.5544], ["Se", "1b", "1/3", "2/3", 0.7303], ["S", "1a", 0, 0, 0.2378], ["S", "1a", 0, 0, 0.3902], ["S", "1b", "1/3", "2/3", 0.0762], ["S", "1b", "1/3", "2/3", 0.9238]], "relaxed_in": "r²SCAN+rVV10", "starting_structure": "a calculated one from the Alexandria database"}, "values": {"band_gap_eV": 0.0}, "ground_state": {"method": "r²SCAN+rVV10", "program": "dft", "energy_above_hull_meV_per_atom": 76, "band_gap_eV": 0.0, "band_gap_with_spin_orbit_eV": 0.0, "magnetic_order": "ferromagnetic", "kind_of_order_is_decided_in_this_method": false}, "notes_on_the_results": {"notes": ["The valence and conduction bands overlap, by at least 0.36 eV.", "It isn't counted as a half-metal in HSE06: the minority spin has a gap of 0.32 eV, but the Fermi level lies at or beyond its lower edge.", "The remaining notes are on the crystal's structure and ground state.", "The magnetic order is undecided, since the lowest states are too close to rank with confidence.", "The ground state's bands, in r²SCAN+rVV10, touch or overlap only slightly, and that functional can close a real gap."]}, "run_times": {"this_property": ["HSE06 single point with band energies, 2 runs (9 atoms, 144 k-points, bands at 6 k-points, spin-polarised): 5.8 to 11 min each on 16 vCPUs (AMD EPYC).", "PBEsol+U single point, 2 runs (9 atoms, 25 k-points, spin-polarised): 15 to 17 s each on 4 vCPUs (AMD EPYC).", "PBEsol+U search for the lowest filling of the orbitals (9 atoms, 25 k-points, spin-polarised, light settings): 1.9 min on 4 vCPUs (AMD EPYC).", "PBEsol+U single point, 2 runs (9 atoms, 25 k-points, spin-polarised): 23 to 28 s each on 4 vCPUs (AMD EPYC).", "Together these used 4.7 vCPU-hours."]}}